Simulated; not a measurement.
{"property": "core-level binding energies and their shifts (XPS)", "surface": "bare monoclinic HfO₂(-111)", "species": "What this step leaves on the surface.", "step": "Dissociative adsorption, on bare monoclinic HfO₂(-111): ZrCl₄ dissociates at its bond to Cl", "equation": "ZrCl₄ → ZrCl₃* + Cl*", "notation": "A star marks what is bound to the surface.", "molecules": ["ZrCl₄, zirconium tetrachloride"], "structure_from": "r²SCAN+rVV10 in our DFT code relaxed it, after a search with a learned potential. In that functional the step's energy is -3.19 eV, where a negative one is downhill. That doesn't show that the step occurs, and the product may have lower forms.", "series": ["Core levels after a step on several surfaces: ZrCl₄ dissociates at its bond to Cl, changing the surface", "Core levels after a step on bare monoclinic HfO₂(-111): MCl₄ dissociates at its bond to Cl, changing the central atom M", "Core levels after a step on bare monoclinic HfO₂(-111): ZrL₄ dissociates at its bond to L, changing the ligand L"], "slab": "The slab was cut from the bulk crystal, with 3 trilayers, of which the lowest is held. Its back is bare and relaxed. Here its cell has 72 O, 36 Hf, Zr and 4 Cl in all, on 1.31 nm², which makes 0.76 of the added species per nm².", "definition": "A binding energy is the energy that takes one electron out of that atom's core shell, with the other electrons relaxed and the nuclei held, as in the main line of an X-ray photoelectron spectrum (XPS). It counts from the clean face's vacuum level, with the substrate's own lines held where they are on the clean face, as spectra are aligned in practice. A measured spectrum counts from the sample's Fermi level, and so lies several eV lower, so it's the distances between the lines here, the substrate's included, that compare with one. A shift is this line less the other, so that a positive one is a higher binding energy. Its initial-state part is the change in the depth of the shell's Kohn–Sham level without a hole, and its final-state part is the rest, which is negative where the hole is better screened. Satellites, multiplets and vibrations are left out.", "method": "Plane-wave PAW DFT in VASP 6.6.1, in r²SCAN, HSE06 and PBEsol, all on that one structure, with a cutoff of 450 eV, real-space projectors, Gaussian smearing of 0.05 eV, the Γ point, and the Coulomb kernel cut off across the vacuum. The PAW files are O, Hf_sv_GW, Zr_sv and Cl_GW. Each energy is the difference of two self-consistent total energies, with and without the hole (ΔSCF). The hole is spherical and has no spin, and the rest of the core is frozen. The runs have no spin. The electron leaves the slab. Our own classical correction turns the thin slab, with a hole in every cell, into a thick solid with one hole. It treats the hole as a charge in a layered dielectric (after Komsa and Pasquarello, Phys. Rev. Lett. 110, 095505, 2013), whose permittivity is the slab's own answer to a field in r²SCAN. With a hole the bands' fillings are held, with few or no empty bands, so VASP's warnings of too few bands and of their order are expected. The energy is minimised until a step gains under 3 meV, or for at most 16 steps (twice, if those still gain over 30), in PBEsol from the ground state's orbitals, and then in each other functional from the last one's. That aims at the state which grows out of the ground state, though where the hole pulls an empty level down, electrons can drift into it. Charges are Bader's, from critic2, and count the hole's own. They're only a rough guide to a shift, since a hole makes its atom's basin swell, and the border between two atoms of one element moves easily. So a species' gain of Bader electrons overstates what the hole draws from the slab, most of all where its atom is bonded to the surface. A bond here is a distance within about 0.4 Å of the sum of two covalent radii.", "scale": "The calculation gives only differences, so each functional is made to match one measured line of each element, which no shift depends on: Zr 3d5/2 at 178.8 eV from the Fermi level in zirconium (as given by the X-Ray Data Booklet), with HSE06 made to match r²SCAN on ZrCl4 gas instead; Cl 2p3/2 at 207.39 eV in HCl gas (as given by Beach, 1985); O 1s at 539.9 eV in H2O gas (as given by Ozaki et al., 2016); Hf 4f7/2 at 14.2 eV from the Fermi level in hafnium (as given by the X-Ray Data Booklet), with HSE06 made to match r²SCAN on HfCl4 gas instead. ", "known_errors": "Our lab check was on OH, water and small molecules on oxides, half of them on TiO₂. r²SCAN missed 14 measured shifts between two lines of one element in one sample by 0.30 eV on average, or 11% of their mean size (HSE06 by 0.31 eV and PBEsol by 0.29 eV), and by 1.1 at most, and had the right sign in 14 of the 14 of 0.2 eV or more. It missed 4 distances between lines of unlike elements by 0.34 eV on average, or 0.16% (HSE06 by 0.26 eV and PBEsol by 0.53 eV), and by 0.5 at most. That met our own marks. It had no case like this one, with such a species on this sort of substrate, so these values' errors may be larger. A transition metal's own line in a compound is less sure: r²SCAN missed 6 measured shifts of Ti, Cr, Fe and Co between gases by 0.45 eV on average, or 18% (HSE06 by 0.30 eV). The scale of Zr and Hf is set in a metallic crystal, and carries over to other materials less well. On such scales r²SCAN's binding energies of gases were off from measurements by -0.1 to +0.1 eV for Sn, -1.2 to -0.3 eV for Ti, -1.1 to -0.3 eV for Cr, +0.3 to +0.4 eV for Fe and +0.2 to +0.9 eV for Co (at most 0.3%), and no other element was tested. A distance between such a line and another element's has that error too, and shifts between like compounds should be surer. On the molecules by which we chose the PAW files, r²SCAN's shifts differed on average from those of all-electron PySCF, whose whole core relaxes, by 0.05 eV for Zr (2%; 4 molecules; 0.05 eV in the final-state part alone), 0.09 eV for Cl (3%; 7 molecules; 0.03 eV in the final-state part alone), 0.03 eV for O (2%; 8 molecules; 0.05 eV in the final-state part alone) and 0.04 eV for Hf (2%; 3 molecules; 0.25 eV in the final-state part alone). In tests on a few insulators and semiconductors, a line moved by 0.03 eV on average and 0.16 at most with the holes twice as far apart, at the same coverage (21 holes, in PBEsol); by 0.03 eV on average and 0.10 at most with a thicker slab (9 holes, in PBEsol); by 0.01 eV on average and 0.08 at most with a finer k-mesh (15 holes, in PBEsol); by 0.03 eV on average and 0.13 at most with a cutoff of 600 eV and exact projectors (9 holes, in r²SCAN). Between our thin slabs of one compound, the distance of the substrate's own lines from each other varies by up to about 0.4 eV (0.7 in SrTiO₃). No shift of a surface species from a free molecule was checked against measurements, and such a one also has the error of the face's vacuum level. The lines are for this coverage, and include the field of the species in the other cells. In three PBEsol tests outside metals, a quarter of the coverage moved a line by 0.14 to 0.37 eV, or 14 to 27% of the species' change to the vacuum level. A line also depends on its structure: bonds 0.02 Å shorter moved one molecule's Hf 4f by 0.22 eV.", "substrate": {"about": "Its own lines are of a hole on one atom near the clean slab's middle, which is only 4 Å under its outermost atoms, moved by their initial-state shifts to the mean of that element's atoms there.", "binding_energy_eV": {"Hf 4f7/2": {"r²SCAN": 21.57, "HSE06": 21.54, "PBEsol": 21.24}, "O 1s": {"r²SCAN": 535.48, "HSE06": 535.48, "PBEsol": 535.65}}, "standard_deviation_of_those_atoms'_levels_in_r²SCAN_eV": {"Hf": 0.1, "O": 0.33}, "electronic_permittivity_in_the_slab's_middle_in_r²SCAN": 4.5, "change_of_the_vacuum_level_from_the_clean_face's_in_r²SCAN_eV": 0.67}, "lines": [{"line": "Zr 3d5/2", "atom": "Zr1", "which_is": "Zr in Cl3Zr, bonded to 3 Cl, and to 2 O of the surface", "atoms_like_it_with_itself": 1, "bond_lengths_ang": {"Cl": [2.36, 2.41, 2.46], "surface O": [1.95, 2.22]}, "height_over_the_clean_face's_outermost_heavy_atom_ang": 1.2, "binding_energy_eV": {"r²SCAN": 187.59, "HSE06": 187.65, "PBEsol": 187.19}, "shifts": [{"from": "free ZrCl4's Zr bonded to 4 Cl", "eV": {"r²SCAN": -1.76, "HSE06": -1.7, "PBEsol": -1.77}, "initial-state_part_in_r²SCAN_eV": -0.55, "final-state_part_in_r²SCAN_eV": -1.21}], "in_r²SCAN": {"bader_charge_without_and_with_the_hole_e": [2.45, 2.41], "species'_gain_of_bader_electrons_with_the_hole": 0.47, "correction_for_the_hole's_images_already_included_eV": 2.56}}, {"line": "Cl 2p3/2", "atom": "Cl2", "which_is": "Cl, bonded to 2 Hf of the surface", "atoms_like_it_with_itself": 1, "bond_lengths_ang": {"surface Hf": [2.55, 2.99]}, "height_over_the_clean_face's_outermost_heavy_atom_ang": 0.9, "binding_energy_eV": {"r²SCAN": 203.42, "HSE06": 203.41, "PBEsol": 203.47}, "shifts": [{"from": "free ZrCl4's Cl bonded to Zr", "eV": {"r²SCAN": -2.58, "HSE06": -2.62, "PBEsol": -2.54}, "initial-state_part_in_r²SCAN_eV": -1.32, "final-state_part_in_r²SCAN_eV": -1.26}], "in_r²SCAN": {"bader_charge_without_and_with_the_hole_e": [-0.7, 0.03], "species'_gain_of_bader_electrons_with_the_hole": 0.22, "correction_for_the_hole's_images_already_included_eV": 2.43}}, {"line": "Cl 2p3/2", "atom": "Cl3", "which_is": "Cl in Cl3Zr, bonded to Zr, and to Hf of the surface", "atoms_like_it_with_itself": 2, "bond_lengths_ang": {"Zr": [2.46], "surface Hf": [2.97]}, "height_over_the_clean_face's_outermost_heavy_atom_ang": 1.4, "binding_energy_eV": {"r²SCAN": 204.46, "HSE06": 204.49, "PBEsol": 204.46}, "shifts": [{"from": "free ZrCl4's Cl bonded to Zr", "eV": {"r²SCAN": -1.54, "HSE06": -1.54, "PBEsol": -1.55}, "initial-state_part_in_r²SCAN_eV": -0.28, "final-state_part_in_r²SCAN_eV": -1.26}], "in_r²SCAN": {"bader_charge_without_and_with_the_hole_e": [-0.66, 0.03], "species'_gain_of_bader_electrons_with_the_hole": 0.21, "correction_for_the_hole's_images_already_included_eV": 2.54}}, {"line": "Cl 2p3/2", "atom": "Cl4", "which_is": "Cl in Cl3Zr, bonded to Zr", "atoms_like_it_with_itself": 1, "bond_lengths_ang": {"Zr": [2.36]}, "height_over_the_clean_face's_outermost_heavy_atom_ang": 3.3, "binding_energy_eV": {"r²SCAN": 203.92, "HSE06": 203.96, "PBEsol": 203.96}, "shifts": [{"from": "free ZrCl4's Cl bonded to Zr", "eV": {"r²SCAN": -2.07, "HSE06": -2.06, "PBEsol": -2.05}, "initial-state_part_in_r²SCAN_eV": -1.04, "final-state_part_in_r²SCAN_eV": -1.03}], "in_r²SCAN": {"bader_charge_without_and_with_the_hole_e": [-0.61, 0.1], "species'_gain_of_bader_electrons_with_the_hole": 0.24, "correction_for_the_hole's_images_already_included_eV": 2.79}}, {"line": "O 1s", "atom": "O5", "which_is": "surface O bonded to 3 Hf, and to Zr of the species", "atoms_like_it_with_itself": 1, "bond_lengths_ang": {"Hf": [2.17, 2.23, 2.24], "species Zr": [2.22]}, "height_over_the_clean_face's_outermost_heavy_atom_ang": -0.9, "binding_energy_eV": {"r²SCAN": 535.77, "HSE06": 535.81, "PBEsol": 535.9}, "shifts": [{"from": "the substrate's own line", "eV": {"r²SCAN": 0.29, "HSE06": 0.33, "PBEsol": 0.25}, "initial-state_part_in_r²SCAN_eV": 0.26, "final-state_part_in_r²SCAN_eV": 0.03}], "in_r²SCAN": {"bader_charge_without_and_with_the_hole_e": [-1.37, -0.84], "correction_for_the_hole's_images_already_included_eV": 2.35}}, {"line": "Hf 4f7/2", "atom": "Hf6", "which_is": "surface Hf bonded to 6 O, and to Cl of the species", "atoms_like_it_with_itself": 4, "bond_lengths_ang": {"O": [2.05, 2.13, 2.14, 2.17, 2.21, 2.23], "species Cl": [2.55]}, "height_over_the_clean_face's_outermost_heavy_atom_ang": -1.3, "binding_energy_eV": {"r²SCAN": 21.74, "HSE06": 21.72, "PBEsol": 21.39}, "shifts": [{"from": "the substrate's own line", "eV": {"r²SCAN": 0.17, "HSE06": 0.19, "PBEsol": 0.15}, "initial-state_part_in_r²SCAN_eV": 0.16, "final-state_part_in_r²SCAN_eV": 0.01}], "in_r²SCAN": {"bader_charge_without_and_with_the_hole_e": [2.62, 2.73], "range_of_the_like_atoms'_initial-state_shifts_from_this_one_eV": [-0.24, 0.12], "correction_for_the_hole's_images_already_included_eV": 2.27}}, {"line": "O 1s", "atom": "O7", "which_is": "surface O bonded to 2 Hf, and to Zr of the species", "atoms_like_it_with_itself": 1, "bond_lengths_ang": {"Hf": [2.18, 2.23], "species Zr": [1.95]}, "height_over_the_clean_face's_outermost_heavy_atom_ang": 0.1, "binding_energy_eV": {"r²SCAN": 535.75, "HSE06": 535.76, "PBEsol": 535.86}, "shifts": [{"from": "the substrate's own line", "eV": {"r²SCAN": 0.26, "HSE06": 0.27, "PBEsol": 0.21}, "initial-state_part_in_r²SCAN_eV": 0.23, "final-state_part_in_r²SCAN_eV": 0.03}], "in_r²SCAN": {"bader_charge_without_and_with_the_hole_e": [-1.26, -0.78], "correction_for_the_hole's_images_already_included_eV": 2.43}}], "agreement_of_the_functionals": {"shifts_whose_sign_they_agree_on": 7, "shifts_whose_sign_they_disagree_on": 0, "their_mean_span": "0.05 eV, or 4% of the shifts' mean size"}, "clean_face's_top_atoms'_binding_energies_in_r²SCAN_eV": ["O bonded to 2 Hf, 0.0 Å deep: 534.35", "Hf bonded to 6 O, 1.4 Å deep: 21.67", "O bonded to 3 Hf, 0.5 Å deep: 535.17", "Hf bonded to 7 O, 1.4 Å deep: 21.33", "O bonded to 4 Hf, 2.2 Å deep: 535.37", "O bonded to 3 Hf, 1.0 Å deep: 535.04", "O bonded to 3 Hf, 2.5 Å deep: 535.28"], "structure": {"about": "In Å, with z along the outward normal. The atoms with lines are numbered, and the rest of the species and the slab's nearest atoms follow.", "cell_ang": [[11.87, 0.0, 0.0], [-4.945, 11.033, 0.0], [0.0, 0.0, 23.0]], "atoms": ["Zr1 0.00 0.00 0.00", "Cl2 -3.81 2.22 -0.32", "Cl3 1.79 -1.68 0.18", "Cl4 0.36 0.97 2.12", "O5 0.11 -0.79 -2.07", "Hf6 -4.39 1.07 -2.52", "O7 0.20 1.60 -1.10", "Cl -1.97 -1.33 0.44", "O -6.33 0.56 -2.09", "O -4.02 -0.95 -3.08", "O -3.15 2.59 -3.37", "Hf 1.35 0.81 -2.83", "O -5.61 2.86 -2.71", "Hf -1.46 2.55 -2.13", "O -4.81 0.95 -4.69", "Hf 1.23 -2.65 -2.57", "O -2.29 0.55 -1.99", "Hf -2.01 -1.48 -2.32", "O -0.71 -3.17 -2.19", "O 2.33 -1.04 -3.36", "O -0.39 1.75 -3.67", "O -0.04 4.12 -2.16", "O 3.18 -3.10 -1.94", "O -2.45 4.44 -1.75", "O -3.20 -3.05 -1.72", "O 3.08 0.75 -1.71", "O 2.26 2.71 -3.19", "O -1.91 -1.74 -4.33", "O 0.79 -2.71 -4.67", "Hf -4.36 4.50 -2.63", "Hf -7.55 2.29 -2.42", "Hf -3.66 -0.87 -5.20"]}, "run_times": ["the ground state of a slab in VASP, in PBEsol and then r²SCAN and then HSE06, with its answer to a field (113 atoms): 3,137 s on 16 vCPUs (AMD EPYC).", "a core hole of a slab in VASP, in PBEsol and then r²SCAN and then HSE06, 7 runs (113 atoms): 1,480 to 2,561 s each on 16 vCPUs (AMD EPYC, Intel Xeon)."]}